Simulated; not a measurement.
{"formula": "Y6RhPd2", "space_group": "Immm", "property": "relaxed structure and formation energy", "method": {"name": "r²SCAN", "program": "dft", "known_error": "On alloys and other crystals with few anions or none in our tests, it missed measured formation enthalpies by 0.05 eV per atom and volumes by 1.5% on average. Its competing phases and elements may have used any of our builds. Put on one zero, their energies agreed within 0.13 meV per atom in nine of ten, but about one magnetic run in fifty ended in another state."}, "notes": ["A learned potential took the relaxation's first steps, and DFT finished it. No distortion of lower symmetry was looked for, except any that an order of spins or orbitals brings, so the crystal may be unstable against one.", "The hull is built from a list of measured and predicted phases of these elements, in the same method. Most of those were relaxed by a learned potential and then loosely by DFT, which in a few left the potential's cell as it was.", "In our tests the cohesive energies of 22 transition metals missed by 0.4 eV per atom on average, and a compound carries its elements' errors in proportion.", "The states at the Fermi level are averaged over about 0.1 eV.", "A label such as Y1 counts that element's sites, in the structure's order.", "The formation energy is relative to hcp Y (ferromagnetic in r²SCAN, unlike the real metal; the moments lower that metal by about 40 meV per Y atom), fcc Rh and fcc Pd (ferromagnetic in r²SCAN, unlike the real metal; the moments lower that metal by about 10 meV per Pd atom).", "Our list of phases has no other structure of this formula, so none was compared."], "values": {"formation_energy_eV_per_atom": -0.582, "energy_above_hull_meV_per_atom": 63, "cohesive_energy_eV_per_atom": 4.84, "band_gap_eV": 0.0, "states_at_fermi_level_per_eV_per_atom": 0.73, "unenhanced_sommerfeld_coefficient_mJ_per_K2_per_mol_of_atoms": 1.72, "density_g_per_cm3": 6.24, "volume_Å3_per_atom": 25.11, "magnetic_order": "none", "dimensions_of_bonding": 3, "is_polar": false, "nearest_neighbours_Å": {"Pd–Pd": 2.55, "Y–Pd": 2.74, "Y–Rh": 2.9}, "neighbours": {"Y1": "3 Pd (1 at 2.74 and 2 at 2.97 Å), 9 Y at 3.25 to 3.73 Å and 1 Rh at 3.33 Å", "Y2": "3 Pd (1 at 2.98 and 2 at 3.13 Å), 1 Rh at 3.01 Å and 9 Y at 3.30 to 3.63 Å", "Y3": "2 Rh at 2.90 and 3.09 Å, 2 Pd at 2.94 and 3.22 Å and 7 Y (2 at 3.47, 1 at 3.54 and 4 at 3.57 Å)", "Rh1": "8 Y (4 at 3.01 and 4 at 3.09 Å) and 2 Pd at 3.26 Å", "Rh2": "8 Y (4 at 2.90 and 4 at 3.33 Å)", "Pd1": "8 Y (2 at 2.94, 4 at 2.97 and 2 at 2.98 Å), 1 Pd at 3.12 Å and 1 Rh at 3.26 Å", "Pd2": "1 Pd at 2.55 Å and 8 Y (2 at 2.74, 4 at 3.13 and 2 at 3.22 Å)"}, "lowest_mixture_of_other_formulas": [{"formula": "Y3Rh", "space_group": "Pnma", "share_of_atoms": 0.444, "formation_energy_eV_per_atom": -0.52, "structure_is_from": "the Materials Project"}, {"formula": "YPd", "space_group": "Cmcm", "share_of_atoms": 0.333, "formation_energy_eV_per_atom": -0.921, "structure_is_from": "the Materials Project"}, {"formula": "Y3Pd", "space_group": "Pnma", "share_of_atoms": 0.222, "formation_energy_eV_per_atom": -0.481, "structure_is_from": "the Materials Project"}], "energy_above_that_mixture_meV_per_atom": 63}, "structure": {"cell": {"a": 9.638, "b": 9.676, "c": 9.695}, "sites": [["Y", "8l", 0, 0.3318, 0.3], ["Y", "8m", 0.1714, 0, 0.259], ["Y", "8n", 0.1834, 0.2619, 0], ["Rh", "2a", 0, 0, 0], ["Rh", "2d", 0.5, 0, 0.5], ["Pd", "4e", 0.3383, 0, 0], ["Pd", "4h", 0, 0.1319, 0.5]], "relaxed_in": "r²SCAN", "before_relaxation": {"source": "a calculated one from the Alexandria database", "space_group": "Immm", "cell": {"a": 9.586, "b": 9.73, "c": 9.747}, "sites": [["Y", "8l", 0, 0.3308, 0.2962], ["Y", "8m", 0.1726, 0, 0.2593], ["Y", "8n", 0.1851, 0.2601, 0], ["Rh", "2a", 0, 0, 0], ["Rh", "2d", 0.5, 0, 0.5], ["Pd", "4e", 0.3414, 0, 0], ["Pd", "4h", 0, 0.133, 0.5]]}}, "notes_on_the_results": {"notes": ["No lower state came from starting with parallel spins. The first, coarse run had moments, which died in the relaxation."]}, "run_times": {"relaxation_and_ground_state": ["The learned potential PET-MAD, first guess at the structure, which DFT may not use (18 atoms): 10 s on 4 vCPUs (Intel Xeon).", "r²SCAN single point, 2 runs (18 atoms): 10 s (72 k-points, light settings) and 32 s (3×3×3 k-mesh, spin-polarised) on 4 vCPUs (AMD EPYC).", "r²SCAN single point, 3 runs (18 atoms): from 8 s (192 k-points) to 19 s (72 k-points, spin-polarised, light settings) on 16 vCPUs, summing to 35 s.", "r²SCAN relaxation, 2 runs (18 atoms, 96 k-points, spin-polarised, 6 steps): 38 to 43 s each on 16 vCPUs (AMD EPYC).", "r²SCAN single point with band energies (18 atoms, 96 k-points, bands at 107 k-points): 16 s on 16 vCPUs (AMD EPYC).", "Together these used 39 vCPU-minutes."]}}